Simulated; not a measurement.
{"formula": "C8H16Cl2S2Se", "space_group": "C2/c", "property": "orbital make-up of the electronic states", "method": {"name": "r²SCAN+rVV10, with Löwdin's projections of the states", "program": "our DFT code", "known_error": "In our tests on 61 crystals, our DFT code and VASP agreed within 0.05 eV on a centre and 1 point on a share nine times in ten, but another choice of orbitals often changes a share by 10 to 60% of itself, and typically moves a centre by 0.1 eV, or by 0.3 for an early metal's d and 0.7 for a metal's p."}, "notes": ["Our DFT code projects the states on free atoms' orbitals, made orthogonal by Löwdin's method, and our own script averages over energy, so counts and shares are approximate.", "A shell's centre is the mean energy of the middle 80% of its filled states, over all its element's atoms, and its marks are the means around their 10% and 90% points. Its count includes its share of the bonds, so a formally empty shell has one too.", "Energies are from the valence-band top, and states are counted down to −12 eV, or −17 for C 2p, Se 4p, S 3p and Cl 3p. A shell may have gaps between its marks, so its centre is a mean and needn't be a level. Weight in a distant band can pull a mark far out, and the centre too.", "The shares of the highest filled and the lowest empty state are means over any states that are degenerate with them. Those within 0.3 eV can differ, since a flatter band nearby can outweigh that state.", "The rest of the states lies in shells that aren't named, such as most elements' outer s, or in no orbital, as between the atoms.", "These states are calculated without spin–orbit coupling, which would split Se 4p.", "The remaining notes are on the crystal's structure and ground state.", "In a crystal of molecules, the gap in r²SCAN+rVV10 was typically 35 to 45% narrower than by G₀W₀ in our tests."], "structure": {"cell": {"a": 15.466, "b": 9.086, "c": 9.015, "beta": 111.06}, "sites": [["C", "8f", 0.0859, 0.3948, 0.1539], ["C", "8f", 0.117, 0.3373, 0.023], ["C", "8f", 0.1559, 0.3373, 0.3095], ["C", "8f", 0.1704, 0.1735, 0.2877], ["H", "8f", 0.0166, 0.3519, 0.1348], ["H", "8f", 0.0637, 0.3371, 0.9048], ["H", "8f", 0.0825, 0.4849, 0.6514], ["H", "8f", 0.1206, 0.104, 0.315], ["H", "8f", 0.1326, 0.3515, 0.4094], ["H", "8f", 0.1788, 0.3933, 0.0195], ["H", "8f", 0.2217, 0.3954, 0.3367], ["H", "8f", 0.2405, 0.1367, 0.3559], ["Se", "4a", 0, 0, 0], ["S", "8f", 0.1514, 0.1468, 0.0763], ["Cl", "8f", 0.1025, 0.188, 0.6622]], "relaxed_in": "r²SCAN+rVV10", "starting_structure": "a measured one from the Crystallography Open Database"}, "values": {"filled_shells": {"C 2p": {"electrons_per_atom": 3.2, "centre_eV": null, "lower_mark_eV": null, "upper_mark_eV": -3.1}, "H 1s": {"electrons_per_atom": 0.7, "centre_eV": -5.57, "lower_mark_eV": -9.9, "upper_mark_eV": -2.9}, "Se 4p": {"electrons_per_atom": 3.7, "centre_eV": null, "lower_mark_eV": null, "upper_mark_eV": -0.1}, "S 3p": {"electrons_per_atom": 3.9, "centre_eV": null, "lower_mark_eV": null, "upper_mark_eV": -0.6}, "Cl 3p": {"electrons_per_atom": 5.5, "centre_eV": -2.16, "lower_mark_eV": -4.4, "upper_mark_eV": -1.3}}, "shares_within_0.3_eV_of_the_valence_band_top_percent": {"Se 4p": 65, "Cl 3p": 26, "S 3p": 3, "C 2p": 3, "H 1s": 1, "the rest": 2}, "shares_within_0.3_eV_of_the_conduction_band_bottom_percent": {"Se 4p": 47, "S 3p": 31, "Cl 3p": 9, "H 1s": 3, "C 2p": 1, "the rest": 8}, "shares_of_the_highest_filled_state_percent": {"Se 4p": 69, "Cl 3p": 23, "C 2p": 4, "S 3p": 2, "the rest": 2}, "shares_of_the_lowest_empty_state_percent": {"Se 4p": 47, "S 3p": 26, "Cl 3p": 12, "H 1s": 3, "C 2p": 2, "the rest": 9}}, "ground_state": {"method": "r²SCAN+rVV10", "program": "our DFT code", "energy_above_hull_meV_per_atom": 45, "magnetic_order": "none"}, "notes_on_the_results": {"notes": ["Part of C 2p lies far down, among the s bands, which pull its lower mark down to −10.0 eV, and can pull its centre too, which comes out at −5.38 eV, so neither is given as a value.", "Part of Se 4p lies far down, among the s bands, which pull its lower mark down to −7.7 eV, and can pull its centre too, which comes out at −2.63 eV, so neither is given as a value.", "Part of S 3p lies far down, among the s bands, which pull its lower mark down to −8.9 eV, and can pull its centre too, which comes out at −3.62 eV, so neither is given as a value."]}, "run_times": {"this_property": ["Our DFT code, r²SCAN+rVV10 single point with density of states (58 atoms, 48 k-points, 448-point k-mesh for the density of states): 1.7 min on 16 vCPUs (AMD EPYC)."]}}